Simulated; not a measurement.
{"formula": "ScIn2VO6", "space_group": "R3", "property": "band gap", "method": {"name": "HSE06, without phonons or spin–orbit coupling", "program": "dft", "known_error": "In our tests on seven magnetic oxides of Ti or V, HSE06's gap was 0.9 to 2.2 eV wider than the measured one."}, "notes": ["Whether the gap is direct is judged in the zone of the magnetic cell, which is twice as large as the crystal's primitive cell and folds its bands.", "Excitations within a partly filled d shell can absorb light far below this gap.", "HSE06 with spin–orbit coupling isn't set up here for magnets.", "Spin–orbit coupling, which is left out, may change this gap.", "The remaining notes are on the crystal's structure and ground state.", "r²SCAN+U can choose the wrong magnetic order, or give one to a crystal that really has none."], "values": {"band_gap_eV": 2.53, "gap_type": "indirect", "least_direct_gap_eV": 2.65, "band_gap_with_spin_orbit_eV": null, "sizes_of_the_largest_moments_within_atomic_spheres_μB": {"V": 1.56}}, "structure": {"cell": {"a": 5.355, "c": 14.255}, "sites": [["Sc", "3a", 0, 0, 0], ["In", "3a", 0, 0, 0.2131], ["In", "3a", 0, 0, 0.7173], ["V", "3a", 0, 0, 0.5044], ["O", "9b", 0.015, 0.3774, 0.7698], ["O", "9b", 0.0203, 0.7165, 0.6004]], "relaxed_in": "r²SCAN+U (U = 1 eV on V)", "starting_structure": "a calculated one from the Alexandria database"}, "ground_state": {"method": "r²SCAN+U", "program": "dft", "energy_above_hull_meV_per_atom": 54, "band_gap_eV": 1.41, "magnetic_order": "antiferromagnetic"}, "run_times": {"this_property": ["HSE06 single point with band energies (20 atoms, 36 k-points, bands at 9 k-points, spin-polarised): 1.9 min on 16 vCPUs (AMD EPYC)."]}}